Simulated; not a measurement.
{"formula": "Cu2In2O5", "space_group": "Pna2_1", "property": "refractive index and optical absorption", "method": {"name": "r²SCAN by independent particles, moved to HSE06's gap, without excitons, local fields, phonons or spin–orbit coupling", "program": "dft", "known_error": "We have no test on magnets, and in our tests on 54 other crystals with direct gaps over 1.2 eV, it missed the refractive index measured below the gap by 3% on average."}, "notes": ["Spin–orbit coupling, which is left out, may change the gap and this spectrum.", "The onsets share the error of HSE06's gap. In our tests on nine magnetic oxides of copper, HSE06's gap was always wider than the measured one, by 1.4 eV on average.", "The remaining notes are on the crystal's structure and ground state.", "r²SCAN can choose the wrong magnetic order, or give one to a crystal that really has none."], "caution": "Some of these results are doubtful; see the notes after them.", "structure": {"cell": {"a": 10.576, "b": 3.296, "c": 12.301}, "sites": [["Cu", "4a", 0.0095, 0.1631, 0], ["Cu", "4a", 0.2401, 0.3466, 0.1062], ["In", "4a", 0.0384, 0.2907, 0.718], ["In", "4a", 0.2117, 0.2885, 0.3886], ["O", "4a", 0.071, 0.2115, 0.1503], ["O", "4a", 0.0776, 0.7755, 0.3593], ["O", "4a", 0.1244, 0.1893, 0.5528], ["O", "4a", 0.1723, 0.7911, 0.7467], ["O", "4a", 0.1787, 0.295, 0.9558]], "relaxed_in": "r²SCAN", "starting_structure": "a measured one from the Crystallography Open Database"}, "values": {"refractive_index_at_long_wavelengths": 2.13, "electronic_permittivity": 4.53, "refractive_index_at_589_nm": 2.24, "refractive_index_at_589_nm_by_polarisation": {"along a": 2.3, "along b": 2.13, "along c": 2.29}, "birefringence_at_long_wavelengths": 0.129, "birefringence_at_589_nm": 0.167, "abbe_number": null, "onset_of_direct_absorption_at_1_per_μm_eV": 2.87, "onset_above_band_gap_eV": 0.41, "onset_of_direct_absorption_at_10_per_μm_eV": 3.21, "direct_absorption_at_589_nm_per_μm": 0, "efficiency_of_an_ideal_solar_cell_0.5_μm_thick_by_direct_absorption_percent": 5.3}, "ground_state": {"method": "r²SCAN", "program": "dft", "energy_above_hull_meV_per_atom": 25, "magnetic_order": "antiferromagnetic"}, "notes_on_the_results": {"notes": ["Every transition is moved up by 1.41 eV, which makes the least direct gap 2.54 eV, as in HSE06. The band gap in HSE06 is 2.46 eV, and without phonons nothing is absorbed between the two.", "The transition across r²SCAN's least direct gap, at Γ, is forbidden or nearly so: its Kane energy 2|p|²/m is under 0.01 eV. The first transition at that point whose mean Kane energy is 1 eV or more lies 1.99 eV higher.", "Direct absorption that is under 1 per μm, but can still matter in a thick piece, begins at the least direct gap of 2.54 eV.", "Some polarisation reaches 1 per μm at 2.86 eV, and at 2.97 eV all of them do, a spread of 0.11 eV. By axis, it is first reached at 2.97 eV along a, 2.94 eV along b and 2.86 eV along c.", "Up to 10 eV, the mean ε₂, smoothed, has peaks of 3.3 at 4.0 eV, 3.3 at 6.3 eV and 3.5 at 8.5 eV.", "The mean index rises by 0.1173 from 656 to 486 nm, for an Abbe number of 10.6, which doesn't count, since the crystal absorbs at or near those wavelengths.", "Sunlight (AM1.5G) offers 6.6 mA/cm² above the band gap of 2.46 eV, of which a film 500 nm thick on a mirror, with no reflection at its front, absorbs 2.7. With only the radiative loss of a perfect absorber with that gap, a film's efficiency would be 5.3%. That is as uncertain as the absorption near the edge.", "The shift exceeds the gap that it corrects, so the strength of the absorption near the edge is uncertain. Where that absorption is strong, the index is uncertain too, even at long wavelengths. In a magnet one shift for all transitions is crude, and those within an ion's own shell, which colour many such crystals, are missing.", "The remaining notes are on the crystal's structure and ground state.", "Without a U, the gap in r²SCAN of a compound with moments on an open d shell can be several times too narrow."]}, "run_times": {"this_property": ["HSE06 single point with band energies (36 atoms, 24 k-points, bands at 2 k-points, spin-polarised): 6.5 min on 32 vCPUs (AMD EPYC).", "r²SCAN single point with independent-particle optics, 2 runs (36 atoms, 108 k-points, spin-polarised): 2.8 min (1 k-point for the optics, 45 empty bands) and 37 min (97 empty bands) on 16 vCPUs (AMD EPYC).", "Together these used 14 vCPU-hours."]}}